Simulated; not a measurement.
{"formula": "SrCaMo2O8", "space_group": "I-4m2", "property": "phonon spectrum", "method": {"name": "harmonic phonons by finite displacements in r²SCAN", "program": "The DFT code for the forces and phonopy 4.13 for the interpolation, with our own scripts for the force constants and sums", "known_error": "In our tests of r²SCAN on insulators without moments, the highest optical frequency at Γ, without any longitudinal shift, was typically 1.3% from the measured one (91 crystals) and the entropy at 298 K 1.2% (62), with nine in ten within about 6 and 4%, but one soft polar mode was 30% too low."}, "notes": ["The force constants are from frozen waves at 4 distinct wavevectors, on a superlattice that is at least 12 Å across.", "The LO–TO splitting is from Born charges and ε∞ found by perturbation theory with r²SCAN.", "The sums over the modes are given whether or not the crystal survives to each temperature, and leave out anharmonicity and thermal expansion.", "An instability between the calculated wavevectors could be missed, as could a weak one to a uniform strain.", "The Debye temperature is that of a Debye spectrum with the same mean frequency, and can lie far from the usual one, which rests on the sound waves.", "Wavevectors q are in the reciprocal axes of the conventional cell.", "The remaining notes are on the crystal's structure and ground state.", "In a wide-gap oxide of Ti, V, Nb, Ta, Mo or W, the gap in r²SCAN is typically 0 to 15% below the measured edge of absorption, by our tests."], "caution": "Some of these results are doubtful; see the notes after them.", "values": {"has_imaginary_modes": false, "highest_frequency_cm-1": 953, "optical_frequencies_at_gamma_cm-1": [56, 82, 82, 93, 93, 116, 144, 160, 167, 167, 187, 197, 197, 206, 206, 272, 282, 282, 328, 329, 343, 343, 355, 377, 409, 826, 831, 831, 860, 866, 866, 922, 951], "frequencies_at_zone_boundary_cm-1": {"q = (0, 0, 1)": [40, 40, 82, 85, 85, 91, 121, 121, 121, 148, 148, 152, 162, 189, 198, 198, 217, 217, 281, 281, 284, 298, 331, 331, 348, 354, 386, 406, 824, 824, 877, 878, 878, 906, 920, 949], "q = (1/2, 0, 1/2)": [47, 73, 80, 81, 94, 95, 113, 140, 146, 149, 153, 166, 168, 181, 193, 199, 204, 216, 282, 290, 300, 311, 327, 329, 346, 360, 372, 413, 825, 832, 835, 865, 869, 921, 940, 951], "q = (1/2, 1/2, 0)": [66, 71, 87, 102, 104, 107, 110, 126, 140, 143, 158, 163, 165, 183, 185, 185, 195, 196, 290, 290, 297, 309, 314, 320, 361, 365, 379, 401, 830, 836, 858, 863, 896, 915, 925, 949]}, "dispersion_cm-1": {"(ζ, 0, 0)": {"ζ = 0": [0, 0, 0, 56, 82, 82, 93, 93, 116, 144, 160, 167, 179, 187, 197, 203, 206, 232, 272, 282, 299, 328, 329, 343, 344, 355, 377, 409, 826, 831, 860, 861, 866, 922, 933, 951], "ζ = 1/2*": [37, 50, 80, 88, 89, 93, 110, 114, 140, 149, 154, 162, 165, 183, 192, 197, 201, 208, 279, 283, 299, 312, 318, 339, 345, 369, 373, 409, 830, 830, 857, 874, 875, 920, 926, 949], "ζ = 1": [40, 40, 82, 85, 85, 91, 121, 121, 121, 148, 148, 152, 162, 189, 198, 198, 217, 217, 281, 281, 284, 298, 331, 331, 348, 354, 386, 406, 824, 824, 877, 878, 878, 906, 920, 949]}, "(ζ, ζ, 0)": {"ζ = 0": [0, 0, 0, 56, 82, 82, 93, 93, 116, 144, 160, 167, 179, 187, 197, 203, 206, 232, 272, 282, 299, 328, 329, 343, 344, 355, 377, 409, 826, 831, 860, 861, 866, 922, 933, 951], "ζ = 1/4*": [32, 56, 71, 75, 91, 99, 100, 110, 113, 141, 159, 166, 181, 188, 191, 196, 199, 215, 277, 284, 300, 320, 326, 333, 342, 367, 376, 407, 826, 834, 859, 866, 875, 921, 930, 950], "ζ = 1/2": [66, 71, 87, 102, 104, 107, 110, 126, 140, 143, 158, 163, 165, 183, 185, 185, 195, 196, 290, 290, 297, 309, 314, 320, 361, 365, 379, 401, 830, 836, 858, 863, 896, 915, 925, 949]}, "(0, 0, ζ)": {"ζ = 0": [0, 0, 0, 56, 82, 82, 93, 93, 117, 144, 167, 167, 174, 197, 197, 206, 206, 271, 272, 282, 282, 328, 329, 343, 343, 363, 377, 409, 831, 831, 835, 866, 866, 922, 946, 951], "ζ = 1/2*": [35, 35, 69, 69, 80, 90, 90, 103, 136, 155, 168, 169, 169, 201, 201, 216, 216, 224, 278, 289, 289, 315, 328, 328, 330, 360, 373, 417, 831, 832, 832, 863, 863, 921, 939, 953], "ζ = 1": [40, 40, 82, 85, 85, 91, 121, 121, 121, 148, 148, 152, 162, 189, 198, 198, 217, 217, 281, 281, 284, 298, 331, 331, 348, 354, 386, 406, 824, 824, 877, 878, 878, 906, 920, 949]}}, "density_of_states": {"bin_width_cm-1": 50, "percent_of_modes": [2, 14, 12, 17, 5, 8, 11, 6, 3, 0, 0, 0, 0, 0, 0, 0, 7, 6, 7, 1]}, "mean_frequency_cm-1": 357, "mean_frequency_by_element_cm-1": {"Sr": 150, "Ca": 177, "Mo": 296, "O": 420}, "debye_temperature_of_the_mean_frequency_K": 684, "widest_gap_cm-1": 406, "branch_groups": [{"branches": 27, "range_cm-1": [0, 386], "kinetic_energy_percent": {"O": 61, "Mo": 17, "Sr": 11, "Ca": 11}}, {"branches": 1, "range_cm-1": [398, 417], "kinetic_energy_percent": {"O": 78, "Mo": 20}}, {"branches": 8, "range_cm-1": [823, 953], "kinetic_energy_percent": {"O": 85, "Mo": 15}}], "zero_point_energy_meV_per_atom": 66.3, "vibrational_free_energy_meV_per_atom": {"50 K": 66, "100 K": 63, "200 K": 51, "298 K": 30, "600 K": -69, "1000 K": -256}, "vibrational_entropy_J_per_K_mol_atoms": {"50 K": 2.3, "100 K": 7.4, "200 K": 16.7, "298 K": 23.8, "600 K": 38.5, "1000 K": 50.6}, "isochoric_heat_capacity_J_per_K_mol_atoms": {"50 K": 4.6, "100 K": 10.4, "200 K": 16.2, "298 K": 19.1, "600 K": 22.8, "1000 K": 24.1}, "isochoric_specific_heat_at_298_K_J_per_g_K": 0.511, "mean_on_site_force_constant_N_per_m": {"Sr": 137, "Ca": 83, "Mo": 990, "O": 255}, "rms_displacement_along_one_axis_at_298_K_Å": null, "rms_displacement_along_one_axis_at_0_K_Å": {"Sr": 0.04, "Ca": 0.052, "Mo": 0.037, "O": 0.069}, "rms_displacement_by_axis_at_298_K_Å": null}, "measured": ["Measured on SrCa(MoO4)2 (alloy, I41/a): highest zone-centre phonon 880 cm⁻¹ (Raman)."], "structure": {"cell": {"a": 7.53, "c": 6.707}, "sites": [["Sr", "2a", 0, 0, 0], ["Ca", "2c", 0, 0.5, 0.25], ["Mo", "2b", 0, 0, 0.5], ["Mo", "2d", 0, 0.5, 0.75], ["O", "8i", 0.187, 0, 0.6598], ["O", "8i", 0.3184, 0, 0.084]], "relaxed_in": "r²SCAN", "starting_structure": "a calculated one from the Alexandria database"}, "ground_state": {"method": "r²SCAN", "program": "dft", "energy_above_hull_meV_per_atom": 51, "magnetic_order": "none"}, "notes_on_the_results": {"notes": ["The optical frequencies at Γ are without the shift of the longitudinal modes, which takes none above the highest.", "The zone's boundary is listed only where a wave doubles the cell. The softest mode there has 44% of its kinetic energy on Mo, 26% on O and 22% on Sr, and moves the atoms mostly perpendicular to c.", "In the interpolation, a few waves near zero frequency give 10% of the atoms' mass-weighted mean square displacement when warm. So the displacements at 298 K are unsettled and may be far off, and those at 0 K and the sums at 50 to 200 K are less sure than the rest.", "The dispersion's lines are in the reciprocal axes of the conventional cell, and run from Γ up to the wave that doubles the primitive cell. A point with * is interpolated, which is least sure for the lowest branches, and can make a real mode imaginary. At ζ = 0 the longitudinal modes have their shift for that direction. Here the interpolation may well make the lowest modes too soft."]}, "run_times": {"this_property": ["r²SCAN single point, 55 runs: from 9 s (12 atoms, 4×4×4 k-mesh) to 44 s (24 atoms, 32 k-points) on 4 vCPUs (AMD EPYC), summing to 23 min.", "r²SCAN DFPT permittivity and Born charges with their ground state (12 atoms, 45 k-points, further k-points of its own for the field's response): 20 s on 4 vCPUs (AMD EPYC).", "phonopy, phonon spectrum and thermal properties from given force constants (12 atoms): 2 s on 4 vCPUs (AMD EPYC).", "phonopy, phonon density of states from given force constants (12 atoms): 1 s on 4 vCPUs (AMD EPYC).", "phonopy, phonon dispersion from given force constants (12 atoms): 1 s on 4 vCPUs (AMD EPYC).", "Together these used 92 vCPU-minutes."]}}